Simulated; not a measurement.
{"formula": "CaC2", "space_group": "I4/mmm", "property": "quasiparticle band gap", "method": {"name": "G₀W₀ from r²SCAN, without phonons or spin–orbit coupling", "program": "dft", "known_error": "In our tests on 44 semiconductors without heavy atoms, none an oxide, G₀W₀ from r²SCAN missed the measured band gap by 0.15 eV on average, and was more often too wide."}, "notes": ["Excitons absorb light below this gap: by some tens of meV in a covalent semiconductor, by up to several tenths of an eV in an oxide, and by 1 to 4 eV where molecular ions or separate groups, such as NO₂⁻ or VO₄³⁻, hold them.", "The DFT code gives the quasiparticle levels, and our own scripts extrapolate them in plane waves and k-points and interpolate them onto a denser mesh of k-points.", "Coordinates of k are in the reciprocal axes of the conventional cell."], "caution": "Some of these results are doubtful; see the notes after them.", "values": {"band_gap_eV": 3.61, "gap_type": "indirect", "valence_top_at": "zone-boundary point k = (0, 0, 1)", "conduction_bottom_at": "zone-boundary point k = (0.5, 0.5, 0)", "least_direct_gap_eV": 4.73, "least_direct_gap_at": "zone-boundary point k = (0.5, 0.5, 0)", "numerical_error_eV": 0.06, "quasiparticle_weight_at_valence_top": 0.76, "quasiparticle_weight_at_conduction_bottom": 0.82, "gap_between_the_same_states_in_r²SCAN_eV": 1.66, "gap_between_the_same_states_with_bare_exchange_eV": 9.7}, "structure": {"cell": {"a": 3.866, "c": 6.393}, "sites": [["Ca", "2a", 0, 0, 0], ["C", "4e", 0, 0, 0.4021]], "relaxed_in": "r²SCAN", "starting_structure": "a calculated one from the Materials Project"}, "ground_state": {"method": "r²SCAN", "program": "dft", "energy_above_hull_meV_per_atom": 94, "band_gap_eV": 1.66, "magnetic_order": "none"}, "notes_on_the_results": {"notes": ["On 128 k-points, with the screening and the empty bands cut off at 100 eV, G₀W₀'s gap is an unconverged 3.31 eV. Extrapolating the mesh, from 64 and 128 points, changes that by 0.00 eV. Extrapolating the basis, by runs with harder PAW files and cutoffs of up to 600 eV on a coarser mesh, changes it by +0.29 eV. The numerical error is about ±0.06 eV, mostly from the basis.", "G₀W₀ more than doubles r²SCAN's gap, so it depends more than usual on that start. In our tests on 14 such crystals, a start from HSE06 gave 0.1 to 1.3 eV more, with a median of 0.45."]}, "run_times": {"this_property": ["G₀W₀@r²SCAN quasiparticle energies with their ground state, 6 runs (3 atoms): from 5 s (2×2×2 k-mesh, 118 bands, 100 eV screening cutoff) to 30 s (2×2×2 k-mesh, 1,604 bands, 600 eV screening cutoff) on 4 vCPUs (AMD EPYC), summing to 68 s."]}}